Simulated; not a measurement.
{"formula": "Na3SbO3", "space_group": "I-43m", "property": "refractive index and optical absorption", "method": {"name": "r²SCAN by independent particles, moved to HSE06's gap, without excitons, local fields, phonons or spin–orbit coupling", "program": "dft", "known_error": "In our tests on 54 crystals with direct gaps over 1.2 eV, it missed the refractive index measured below the gap by 3% on average, while Abbe numbers were about a quarter too high, and absorption near the edge was often only half the measured."}, "notes": ["If p, d or f levels of Sb form a band edge, spin–orbit coupling mixes them, which can brighten a weak or forbidden transition, though not one that parity forbids.", "The remaining notes are on the crystal's structure and ground state.", "The gap in r²SCAN is typically 20 to 30% too narrow, by our tests."], "values": {"refractive_index_at_long_wavelengths": 1.84, "electronic_permittivity": 3.4, "refractive_index_at_589_nm": 1.92, "abbe_number": 15, "onset_of_direct_absorption_at_1_per_μm_eV": 4.12, "onset_above_band_gap_eV": 0.03, "onset_of_direct_absorption_at_10_per_μm_eV": 4.12, "direct_absorption_at_589_nm_per_μm": 0, "efficiency_of_an_ideal_solar_cell_0.5_μm_thick_by_direct_absorption_percent": 0.0}, "structure": {"cell": {"a": 9.465}, "sites": [["Na", "24g", 0.1216, 0.1216, 0.3972], ["Sb", "8c", 0.3547, 0.3547, 0.3547], ["O", "24g", 0.1304, 0.1304, 0.6486]], "relaxed_in": "r²SCAN", "starting_structure": "a calculated one from the Materials Project"}, "ground_state": {"method": "r²SCAN", "program": "dft", "energy_above_hull_meV_per_atom": 0, "magnetic_order": "none"}, "notes_on_the_results": {"notes": ["Every transition is moved up by 0.68 eV, which makes the least direct gap 4.12 eV, as in HSE06. The band gap in HSE06 is 4.09 eV, and without phonons nothing is absorbed between the two.", "The transition across r²SCAN's least direct gap, at N, is weak: its Kane energy 2|p|²/m is 0.74 eV, as a mean over polarisations. The first transition at that point whose mean Kane energy is 1 eV or more lies 1.13 eV higher. But absorption is strong just above that gap, so the transition across the least direct gap doesn't describe the edge.", "Up to 11 eV, the mean ε₂, smoothed by 0.1 eV, has 7 peaks, of which the lowest in energy and the most prominent are 7.6 at 4.3 eV, 5.9 at 5.3 eV, 4.7 at 7.7 eV and 2.2 at 10.0 eV.", "Spin–orbit coupling, which is left out, narrows the band gap by 0.06 eV, but hardly changes the least direct one.", "The onsets share the error of HSE06's gap. In our tests on crystals other than halides to which it gave 4 to 6 eV, HSE06 missed 14 measured band gaps by 0.4 eV on average, nearly always too narrow, and 28 edges of absorption by as much, either way."]}, "run_times": {"this_property": ["HSE06 single point with band energies (28 atoms, 3×3×3 k-mesh, bands at 4 k-points): 62 s on 16 vCPUs (AMD EPYC).", "r²SCAN single point with independent-particle optics, 2 runs (28 atoms, 4×4×4 k-mesh): 33 s (1 k-point for the optics, 46 empty bands) and 6.6 min (89 empty bands, k·p interpolation between the k-points) on 4 vCPUs (AMD EPYC).", "Together these used 45 vCPU-minutes."]}}